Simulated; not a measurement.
{"formula": "InGa3Sb4", "space_group": "P-43m", "property": "Mössbauer parameters", "of": {"nucleus": "121Sb"}, "method": {"name": "r²SCAN+rVV10", "program": "dft", "known_error": "In our tests its isomer shifts missed 16 measured ones by 0.5 mm/s on average, and its quadrupole couplings missed 83 measured ones of various elements, three of them Sb's, by 10% in the median."}, "notes": ["The parameters are for atoms at rest. Velocities are for the γ ray of 37.13 keV. The coupling is eQVzz, for the ground level's tabulated quadrupole moment Q of −543 mb (Stone, IAEA, INDC(NDS)-0833, 2021).", "The isomer shift is against InSb, from the density at the nucleus by a straight line that is fitted to the measured shifts of 16 sites. In our tests that line put InSb itself at +0.47 mm/s, and not at zero. How well it ranks similar crystals hasn't been tested.", "Spin–orbit coupling is left out, which can move the gradients at and beside In and Sb. In our tests it moved some heavy elements' by next to nothing, and Bi's in Bi₂Se₃ by over half.", "The remaining notes are on the crystal's structure and ground state.", "With spin–orbit coupling a gap in r²SCAN+rVV10 is usually too narrow, so it needn't be nearer the real one than the gap without."], "caution": "The crystal's structure or ground state is in some doubt; see the notes after the results.", "values": {"sites": {"Sb": {"isomer_shift_mm_per_s": 0.63, "quadrupole_coupling_mm_per_s": 1.85, "Vzz_1e21_V_per_m2": -4.22, "asymmetry": 0, "Vzz_axis": "along ⟨111⟩ (towards a neighbouring In)"}}}, "structure": {"cell": {"a": 6.211}, "sites": [["In", "1a", 0, 0, 0], ["Ga", "3c", 0, 0.5, 0.5], ["Sb", "4e", 0.2583, 0.2583, 0.2583]], "relaxed_in": "r²SCAN+rVV10", "starting_structure": "an ordered model of a disordered alloy, made by putting other elements into a structure from the Materials Project or the Crystallography Open Database and relaxing it with the learned potential PET-OMat"}, "ground_state": {"method": "r²SCAN+rVV10", "program": "dft", "energy_above_hull_meV_per_atom": 14, "magnetic_order": "none"}, "notes_on_the_results": {"notes": ["By Löwdin's projections, Sb's valence shell holds 1.43 s and 3.39 p electrons, of which the p orbital along the axis of Vzz holds 1.16 electrons, and the two across it 1.11 each on average. These counts move charge from anions to cations, so they compare only between sites with like neighbours, and to about 0.03 electron. In our tests an imbalance of under 0.2 electron followed the gradient poorly. In a few test crystals an s electron was worth about −19 mm/s of shift, and a p electron +1.", "The remaining notes are on the crystal's structure and ground state.", "In r²SCAN+rVV10, a gap as narrow as this crystal's is often half the real one, or less."]}, "run_times": {"this_property": ["r²SCAN+rVV10 single point with electric field gradients (8 atoms, 256 k-points): 12 s on 4 vCPUs (AMD EPYC).", "r²SCAN+rVV10 single point (8 atoms, 256 k-points): 15 s on 4 vCPUs (AMD EPYC).", "Together these used 1.8 vCPU-minutes."]}}